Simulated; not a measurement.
{"formula": "Mg2ZrPt9", "space_group": "P4/mmm", "property": "plasma frequency and Fermi velocity", "method": {"name": "r²SCAN", "program": "The DFT code and BoltzTraP2 26.3.1", "known_error": "In our tests on 28 metals, its plasma frequencies missed the measured ones by 13% in the median and were mostly too high, most of all in the magnets Fe and FeSn, at 1.7 and 2.6 times the measured."}, "notes": ["BoltzTraP2 interpolated the bands from 702 irreducible k-points. The sums over the Fermi surface are at 300 K, without spin–orbit coupling. The plasma frequency is Drude's, unscreened. All electrons are taken to have one mean free path λ, which isn't calculated. Correlations that make electrons heavier are left out."], "values": {"plasma_frequency_eV": 4.62, "rms_fermi_velocity_1e5_m_per_s": 4.19, "resistivity_times_mean_free_path_1e-16_ohm_m2": 10.6, "lowest_plasma_frequency_eV": 3.64, "highest_plasma_frequency_eV": 5.05, "resistivity_times_mean_free_path_along_best_axis_1e-16_ohm_m2": 8.96, "resistivity_times_mean_free_path_along_worst_axis_1e-16_ohm_m2": 16.7}, "structure": {"cell": {"a": 3.967, "c": 11.834}, "sites": [["Mg", "2g", 0, 0, 0.3382], ["Zr", "1a", 0, 0, 0], ["Pt", "1c", 0.5, 0.5, 0], ["Pt", "2e", 0, 0.5, 0.5], ["Pt", "2h", 0.5, 0.5, 0.3351], ["Pt", "4i", 0, 0.5, 0.17]], "relaxed_in": "r²SCAN", "starting_structure": "a calculated one from the Alexandria database"}, "ground_state": {"method": "r²SCAN", "program": "dft", "energy_above_hull_meV_per_atom": 7, "magnetic_order": "none"}, "notes_on_the_results": {"notes": ["The plasma frequency is 5.05 eV in the ab plane and 3.64 along c, with a root mean square of 4.62. On their own k-mesh, these sums have 0.72 states per eV and atom at the Fermi level.", "The resistivity times λ is 8.96 × 10⁻¹⁶ Ω m² in the ab plane and 16.7 along c, with a harmonic mean of 10.6."]}, "run_times": {"this_property": ["r²SCAN single point with band energies (12 atoms, 256 k-points, bands at 56 k-points): 19 s on 4 vCPUs (AMD EPYC).", "r²SCAN single point with band energies, 6 runs (12 atoms, 256 k-points): from 6 s (bands at 126 k-points) to 34 s (bands at 320 k-points) on 16 vCPUs, summing to 2.0 min.", "BoltzTraP2, band interpolation and Boltzmann transport, 4 runs (12 atoms, 11 bands): from 5 s (56 irreducible k-points) to 11 s (702 irreducible k-points) on 4 vCPUs (AMD EPYC), summing to 29 s.", "Together these used 36 vCPU-minutes."]}}